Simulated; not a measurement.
{"formula": "WRh5", "space_group": "Cmmm", "property": "relaxed structure and formation energy", "method": {"name": "r²SCAN", "program": "dft", "known_error": "On alloys and other crystals with few anions or none in our tests, it missed measured formation enthalpies by 0.05 eV per atom and volumes by 1.5% on average. Its competing phases and elements may have used any of our builds. Put on one zero, their energies agreed within 0.13 meV per atom in nine of ten, but about one magnetic run in fifty ended in another state."}, "notes": ["A learned potential took the relaxation's first steps, and DFT finished it. No distortion of lower symmetry was looked for, except any that an order of spins or orbitals brings, so the crystal may be unstable against one.", "The values with spin–orbit coupling rest on a further run, with no atom moved. All the others leave it out.", "The hull is built from a list of measured and predicted phases of these elements, in the same method. Most of those were relaxed by a learned potential and then loosely by DFT, which in a few left the potential's cell as it was.", "In our tests the cohesive energies of 22 transition metals missed by 0.4 eV per atom on average, and a compound carries its elements' errors in proportion.", "The states at the Fermi level are averaged over about 0.1 eV.", "A label such as Rh1 counts that element's sites, in the structure's order.", "The formation energy is relative to bcc W and fcc Rh.", "Our list of phases has no other structure of this formula, so none was compared."], "values": {"formation_energy_eV_per_atom": -0.202, "energy_above_hull_meV_per_atom": 0, "cohesive_energy_eV_per_atom": 6.06, "band_gap_eV": 0.0, "states_at_fermi_level_per_eV_per_atom": 0.71, "unenhanced_sommerfeld_coefficient_mJ_per_K2_per_mol_of_atoms": 1.67, "density_g_per_cm3": 13.8, "volume_Å3_per_atom": 14.0, "magnetic_order": "none", "formation_energy_with_spin_orbit_eV_per_atom": -0.196, "band_gap_with_spin_orbit_eV": 0.0, "states_at_fermi_level_with_spin_orbit_per_eV_per_atom": 0.72, "dimensions_of_bonding": 3, "is_polar": false, "nearest_neighbours_Å": {"W–Rh": 2.64, "Rh–Rh": 2.65}, "neighbours": {"W": "12 Rh (4 at 2.64, 4 at 2.69 and 4 at 2.72 Å) [cuboctahedron]", "Rh1": "8 Rh (4 at 2.65 and 4 at 2.68 Å) and 4 W at 2.72 Å [cuboctahedron]", "Rh2": "2 W at 2.64 Å and 10 Rh at 2.65 to 2.81 Å [cuboctahedron]", "Rh3": "10 Rh (2 at 2.68, 6 at 2.72 and 2 at 2.77 Å) and 2 W at 2.69 Å [cuboctahedron]"}, "shortest_distances_of_other_pairs_Å": {"W–W": 3.83}, "lowest_mixture_of_other_formulas": [{"formula": "WRh8", "space_group": "I4/mmm", "share_of_atoms": 0.6, "formation_energy_eV_per_atom": -0.15, "structure_is_from": "Alexandria"}, {"formula": "WRh3", "space_group": "P6_3/mmc", "share_of_atoms": 0.4, "formation_energy_eV_per_atom": -0.28, "structure_is_from": "the Materials Project"}], "energy_above_that_mixture_meV_per_atom": 0}, "structure": {"cell": {"a": 3.832, "b": 11.38, "c": 3.854}, "sites": [["W", "2a", 0, 0, 0], ["Rh", "2c", 0.5, 0, 0.5], ["Rh", "4i", 0, 0.3402, 0], ["Rh", "4j", 0, 0.1651, 0.5]], "relaxed_in": "r²SCAN", "before_relaxation": {"source": "a calculated one from the Alexandria database", "space_group": "Cmmm", "cell": {"a": 3.871, "b": 11.489, "c": 3.892}, "sites": [["W", "2a", 0, 0, 0], ["Rh", "2c", 0.5, 0, 0.5], ["Rh", "4i", 0, 0.3398, 0], ["Rh", "4j", 0, 0.1651, 0.5]]}}, "notes_on_the_results": {"notes": ["The relaxed crystal is itself among the listed phases, one from Alexandria.", "No lower state came from starting with parallel or opposed spins."]}, "run_times": {"relaxation_and_ground_state": ["The learned potential PET-MAD, first guess at the structure, which DFT may not use (6 atoms): 11 s on 4 vCPUs (AMD EPYC).", "r²SCAN single point, 12 runs: from 5 s (6 atoms, 120 k-points, spin-polarised) to 17 s (12 atoms, 200 k-points, spin-polarised, light settings) on 4 vCPUs, summing to 1.8 min.", "r²SCAN relaxation (6 atoms, 480 k-points, 7 steps): 27 s on 4 vCPUs (AMD EPYC 7R32).", "r²SCAN single point with band energies (6 atoms, 540 k-points, bands at 375 k-points): 11 s on 4 vCPUs (Intel Xeon 6975P-C).", "r²SCAN single point with density of states (6 atoms, 288 k-points, 2,304-point k-mesh for the density of states): 20 s on 4 vCPUs (AMD EPYC 7R13).", "r²SCAN+SOC single point with density of states (6 atoms, 288 k-points, 2,304-point k-mesh for the density of states): 27 s on 16 vCPUs (AMD EPYC).", "Together these used 19 vCPU-minutes."]}}